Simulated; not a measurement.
{"formula": "Mg4SnSe6", "space_group": "Cc", "property": "orbital make-up of the electronic states", "method": {"name": "r²SCAN+rVV10, with Löwdin's projections of the states", "program": "our DFT code", "known_error": "In our tests on 61 crystals, our DFT code and VASP agreed within 0.05 eV on a centre and 1 point on a share nine times in ten, but another choice of orbitals often changes a share by 10 to 60% of itself, and typically moves a centre by 0.1 eV, or by 0.3 for an early metal's d and 0.7 for a metal's p."}, "notes": ["Our DFT code projects the states on free atoms' orbitals, made orthogonal by Löwdin's method, and our own script averages over energy, so counts and shares are approximate.", "A shell's centre is the mean energy of the middle 80% of its filled states, over all its element's atoms, and its marks are the means around their 10% and 90% points. Its count includes its share of the bonds, so a formally empty shell has one too.", "Energies are from the valence-band top, and states are counted down to −17 eV. A shell may have gaps between its marks, so its centre is a mean and needn't be a level. Weight in a distant band can pull a mark far out, and the centre too.", "The shares of the highest filled and the lowest empty state are means over any states that are degenerate with them. Those within 0.3 eV can differ, since a flatter band nearby can outweigh that state.", "The rest of the states lies in shells that aren't named, such as most elements' outer s, or in no orbital, as between the atoms. Most metals' empty p shells aren't projected on, so their neighbours' counts and shares take in part of that weight.", "These states are calculated without spin–orbit coupling, which would split Se 4p and Sn 5p.", "The remaining notes are on the crystal's structure and ground state.", "The gap in r²SCAN+rVV10 is typically 20 to 30% too narrow, by our tests."], "values": {"filled_shells": {"Sn 5s": {"electrons_per_atom": 1.2, "centre_eV": -7.88, "lower_mark_eV": -13.1, "upper_mark_eV": -5.0}, "Sn 5p": {"electrons_per_atom": 2.2, "centre_eV": null, "lower_mark_eV": null, "upper_mark_eV": -1.3}, "Se 4p": {"electrons_per_atom": 5.1, "centre_eV": -1.79, "lower_mark_eV": -3.8, "upper_mark_eV": -0.4}}, "shares_within_0.3_eV_of_the_valence_band_top_percent": {"Se 4p": 94, "Sn 5p": 1, "the rest": 4}, "shares_within_0.3_eV_of_the_conduction_band_bottom_percent": {"Se 4p": 50, "Sn 5s": 35, "Sn 5p": 2, "the rest": 12}, "shares_of_the_highest_filled_state_percent": {"Se 4p": 95, "Sn 5p": 1, "the rest": 4}, "shares_of_the_lowest_empty_state_percent": {"Se 4p": 46, "Sn 5s": 34, "Sn 5p": 1, "the rest": 20}}, "structure": {"cell": {"a": 12.886, "b": 7.339, "c": 13.01, "beta": 108.16}, "sites": [["Mg", "4a", 0, 0.1007, 0], ["Mg", "4a", 0.1253, 0.1031, 0.7897], ["Mg", "4a", 0.152, 0.3814, 0.4848], ["Mg", "4a", 0.3499, 0.1494, 0.1223], ["Sn", "4a", 0.4153, 0.2772, 0.7435], ["Se", "4a", 0.0331, 0.2228, 0.5891], ["Se", "4a", 0.1172, 0.2661, 0.2883], ["Se", "4a", 0.1707, 0.266, 0.9825], ["Se", "4a", 0.3288, 0.0164, 0.8035], ["Se", "4a", 0.345, 0.2156, 0.5418], ["Se", "4a", 0.3928, 0.4018, 0.2919]], "relaxed_in": "r²SCAN+rVV10", "starting_structure": "a calculated one from the Alexandria database"}, "ground_state": {"method": "r²SCAN+rVV10", "program": "our DFT code", "energy_above_hull_meV_per_atom": 100, "magnetic_order": "none"}, "notes_on_the_results": {"notes": ["Part of Sn 5p lies far down, among the s bands, which pull its lower mark down to −12.2 eV, and can pull its centre too, which comes out at −4.97 eV, so neither is given as a value."]}, "run_times": {"this_property": ["Our DFT code, r²SCAN+rVV10 single point with density of states (22 atoms, 48 k-points, 405-point k-mesh for the density of states): 2.8 min on 16 vCPUs (AMD EPYC)."]}}